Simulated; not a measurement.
{"formula": "ZnGeO3", "space_group": "R-3", "property": "point defect", "of": {"defect": "Ge on Zn's site"}, "method": {"name": "HSE06 supercell at one k-point, with the atoms held where r²SCAN left them after a search in PBEsol, and corrected for its size", "program": "VASP 6.6.1, with our DFT code for the band gap and the permittivities, and pydefect 0.10.1 for the correction", "known_error": "This sort of defect wasn't checked systematically, but donors' levels deeper than 0.1 eV were 0.3 eV from measured ones on average, and anion vacancies' 0.5 eV."}, "notes": ["Charges from +2 to 0 were calculated, in a supercell of 80 atoms whose images lie 9.9 Å apart. There, at one mean-value k-point, away from Γ, VASP relaxed nine defect structures with PBEsol, and then, with r²SCAN, the best at each charge that the defect held. A relaxation stops, often at its first step in the second functional, once it is predicted to gain under 4 meV more in the first or 8 meV in the second, and that gain is counted. One that runs out of steps may have up to 50 meV left. The size correction (after Kumagai and Oba) uses a static permittivity of 11.9 to 18.6 by axis.", "Only the nearest neighbours are listed, so longer bonds may be left out.", "The remaining notes are on the crystal's structure and ground state.", "The gap in r²SCAN is typically 20 to 30% too narrow, by our tests."], "caution": "Some of these results are doubtful; see the notes after them.", "values": {"host_band_gap_eV": 4.42, "stable_charges": null, "transition_levels": [{"charges": "+2/0", "above_valence_band_eV": null, "below_conduction_band_eV": null}]}, "structure": {"cell": {"a": 4.966, "c": 13.852}, "sites": [["Zn", "6c", 0, 0, 0.1326], ["Ge", "6c", 0, 0, 0.3437], ["O", "18f", 0.015, 0.3765, 0.9237]], "relaxed_in": "r²SCAN", "starting_structure": "a calculated one from the Materials Project"}, "ground_state": {"method": "r²SCAN", "program": "our DFT code", "energy_above_hull_meV_per_atom": 16, "magnetic_order": "none"}, "notes_on_the_results": {"notes": ["VASP then ran HSE06 on four of the defect's structures and on the perfect cell, with the atoms held. Those are the states that were stable in r²SCAN or might become so, and the hybrid hasn't tested any other charge. The valence-band top is the perfect cell's highest level, moved by r²SCAN's step from its k-point to the true top, and the gap of 4.4 eV is HSE06's by our DFT code.", "As the Fermi level rises through the gap, the defect's charge seems to go from +2 to 0. (+2/0) isn't settled: at a charge of +1, the study in r²SCAN, with self-interaction taken out, traps its electron, and the hybrid binds it less than that study does, and by under 0.6 eV if at all, on a structure from that study. Whatever that state's energy, the charges +2 and 0 cross 3.71 eV above the valence-band top and 0.71 eV below the conduction-band bottom. The charge of 0 may not be stable at all, since the state at a charge of +1 may lie lower. No negative state was found to be stable in the gap.", "Counting from the valence-band top, the study from r²SCAN's energies, in the same gap, has (+2/+1) at 3.55 eV; (+1/0) unsettled at 3.90 eV. That study's energy at a charge of +1 isn't plain r²SCAN's, whose self-interaction tends to spread a carrier. The trapped electron's energy is taken from its orbital, as calculated in the same structure without that carrier. Not all of that study's levels are settled.", "At a charge of +2, it has 6 O at 1.88 to 2.05 Å, where Zn had 6 O at 1.99 to 2.30 Å. At a charge of 0, it has 6 O at 2.09 to 2.37 Å, where Zn had 6 O at 1.99 to 2.30 Å.", "With self-interaction taken out, the study in r²SCAN traps an electron 0.87 eV from the conduction-band bottom, at a charge of +1. Methods can differ by half an eV or more on such a carrier, even on one structure.", "No run was made at a negative charge, since the search stops where PBEsol shows no level of the defect's own for more electrons, so such a state isn't ruled out.", "These further numbers aren't settled. A state at a charge of +1 isn't counted, since a carrier is bound less than in r²SCAN with its self-interaction taken out. If it is counted, then by HSE06's own states, at +2, +1 and 0, the metastable (+2/+1) lies 0.44 eV below the conduction-band bottom.", "HSE06 often makes so wide a gap too narrow, by a few tenths of an eV or, in the widest, by over 2 eV, so levels may lie further from one edge or both than is given, and one just inside the true gap may be missed.", "The remaining notes are on the crystal's structure and ground state.", "Learned potentials relaxed some other structures of this formula and put them higher, and DFT didn't calculate them, so one may still be lower."]}, "run_times": {"this_property": ["Our DFT code, r²SCAN single point (10 atoms, 98 k-points): 5 s on 4 vCPUs (Intel Xeon 6975P-C).", "Our DFT code, HSE06 single point with band energies (10 atoms, 4×4×4 k-mesh, bands at 1 k-point): 23 s on 16 vCPUs (AMD EPYC).", "Our DFT code, r²SCAN single point with band energies (10 atoms, 6×6×6 k-mesh, bands at 4 k-points): 7 s on 4 vCPUs (Intel Xeon Platinum 8175M).", "Our DFT code, r²SCAN DFPT Γ-point phonons, permittivity and Born charges with their ground state (10 atoms, 98 k-points, further k-points of its own for the field's response): 24 s on 4 vCPUs (AMD EPYC).", "pydefect, finite-size charge corrections, 15 runs: 2 to 6 s each on 4 vCPUs (AMD EPYC), summing to 52 s.", "Its runs, timed or not, include those on the perfect crystal, and the semilocal search for the defect's structures."]}}